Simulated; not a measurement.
{"formula": "K2WO4", "space_group": "C2/m", "property": "relaxed structure and ground state", "method": {"name": "LAK", "program": "VASP 6.6.1", "in_general": "The crystal is relaxed with density functional theory in VASP, a plane-wave PAW code, using LAK, a meta-GGA functional, with spin. DFT starts from a learned potential's guess (PET-MAD or PET-OMat) where that lies near the starting structure, and from the starting structure too where the guess goes far. A few collinear magnetic orders are tried wherever a moment survives, and the relaxation keeps the starting symmetry unless such an order lowers it. All this is at 0 K, for perfectly ordered crystals, without zero-point energy, spin–orbit coupling, a Hubbard U or long-range dispersion forces. VASP gives the energies, forces and stresses, and our own optimiser moves the atoms and the cell, with the stress corrected for the finite cutoff."}, "values": {"volume_Å3_per_atom": 17.99, "density_g_per_cm3": 4.3, "formation_energy_eV_per_atom": -2.466, "band_gap_eV": 5.07, "least_direct_gap_eV": 5.28, "magnetic_order": "none"}, "structure": {"cell": {"a": 12.321, "b": 6.049, "c": 7.508, "beta": 115.8}, "sites": [["K", "4i", 0.0076, 0, 0.2332], ["K", "4i", 0.3465, 0, 0.2533], ["W", "4i", 0.3232, 0, 0.7727], ["O", "4i", 0.1647, 0, 0.6143], ["O", "4i", 0.4121, 0, 0.6375], ["O", "8j", 0.1429, 0.2596, 0.0749]], "relaxed_in": "LAK", "starting_structure": "a measured one from the Crystallography Open Database", "before_relaxation": {"space_group": "C2/m", "cell": {"a": 12.39, "b": 6.105, "c": 7.56, "beta": 115.96}, "sites": [["K", "4i", 0.01, 0, 0.235], ["K", "4i", 0.346, 0, 0.259], ["W", "4i", 0.3245, 0, 0.7725], ["O", "4i", 0.164, 0, 0.623], ["O", "4i", 0.416, 0, 0.649], ["O", "8j", 0.141, 0.261, 0.074]]}}, "measured": ["Measured at an unlisted temperature: a = 12.390 Å, b = 6.105 Å, c = 7.560 Å and β = 115.96° (Koster et al., Acta Crystallographica B 25, 1704, 1969; COD 2107025). The relaxed volume is 2.0% smaller. In the measured cell, the relaxed fractional coordinates put every atom within 0.08 Å of its measured place."], "notes_on_the_results": {"notes": ["Relaxed K₂WO₄: space group C2/m, 14 atoms in the primitive cell, 17.99 Å³ per atom, 4.30 g/cm³", "Neighbours: K1 has 8 O at 2.67 to 3.20 Å. K2 has 8 O at 2.63 to 3.21 Å. W has 4 O (2 at 1.78 and 2 at 1.79 Å) [WO₄ tetrahedron]. O1 has 1 W at 1.79 Å and 4 K (1 at 2.67, 1 at 2.82 and 2 at 3.21 Å). O2 has 1 W at 1.79 Å and 4 K (1 at 2.63, 1 at 2.72 and 2 at 3.20 Å). O3 has 1 W at 1.78 Å and 4 K at 2.74 to 2.91 Å. The shortest K–K distance is 3.42 Å and K–W 3.49 Å.", "Formation energy: −2.466 eV per atom, from bcc K (space group Im-3m), bcc W (space group Im-3m) and O₂ molecules.", "Magnetism: no moments survive from a start with parallel spins.", "Band gap (LAK): 5.07 eV, indirect, from the zone-boundary point k = (1, 0, −0.5) to Γ. The least direct gap is 5.28 eV, at Γ. Here k is in the reciprocal axes of the conventional cell."]}, "run_times": {"this_calculation": ["VASP, LAK single point, 2 runs (14 atoms): 4.5 min (72 k-points) and 18 min (3×3×3 k-mesh, spin-polarised, light settings) on 4 vCPUs.", "The learned potential PET-OMat, finite-difference Hessian to precondition DFT's relaxation (14 atoms): 13 s on 4 vCPUs (Intel Xeon).", "VASP, LAK relaxation (14 atoms, 3×3×3 k-mesh, 5 steps): 4.5 min on 16 vCPUs (AMD EPYC).", "VASP, LAK single point with band energies (14 atoms, 36 k-points, bands at 139 k-points): 8.3 min on 16 vCPUs (AMD EPYC).", "Together these used 4.9 vCPU-hours."]}}